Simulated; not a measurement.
{"formula": "KF", "space_group": "Fm-3m", "property": "the elastic constants, and the bulk, shear and Young's moduli", "method": {"name": "small strains, starting from the crystal as relaxed in vdW-DF2", "program": "VASP 6.6.1", "run_in": "vdW-DF2", "as_run": ["VASP strained the relaxed crystal, in vdW-DF2."], "in_general": "The cell is strained slightly along each independent direction, its atoms are relaxed, and the elastic constants are read from the stresses, in the ground state's own method and magnetic order. The moduli are Hill's means for a dense polycrystal at 0 K. They say how a perfect crystal gives at first, and nothing of when it yields or breaks. Our DFT code, VASP or ABINIT gives the forces and stresses, and our own scripts fit the constants to them. Outside our DFT code they also relax the atoms, and they correct VASP's stress for its cutoff."}, "notes": ["VASP strained the relaxed crystal, in vdW-DF2."], "values": {"bulk_modulus_in_GPa": 34, "shear_modulus_in_GPa": 19, "Young's_modulus_in_GPa": 47}, "structure": {"cell": {"a": 5.393}, "sites": [["K", "4a", 0, 0, 0], ["F", "4b", 0.5, 0.5, 0.5]], "relaxed_in": "vdW-DF2", "starting_structure": "a measured one from the Crystallography Open Database"}, "notes_on_the_results": {"notes": ["Elastic constants in GPa (atoms relaxed under strains of about 1%): C₁₁ = 75.7, C₁₂ = 13.5, C₄₄ = 13.1.", "A polycrystal, by Hill's mean: bulk modulus 34.3 GPa, shear modulus 18.7 GPa, Young's modulus 47.4 GPa, Poisson's ratio 0.27."]}, "run_times": {"this_calculation": ["The learned potential PET-OMat, finite-difference Hessian to precondition DFT's relaxation, 2 runs (2 atoms): 1 s each on 4 vCPUs (AMD EPYC).", "VASP, vdW-DF2 relaxation in a fixed cell for the elastic constants, 2 runs (2 atoms, 432 k-points, 1 step): 17 to 19 s each on 16 vCPUs (AMD EPYC).", "Together these used 9.7 vCPU-minutes."]}}